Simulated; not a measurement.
{"step": "HCl* → Cl* + H*", "face": "hexagonal MoSi₂(10-11)", "about": "Part of a network of reactions for the thermal atomic layer deposition of MoSi2 on itself. The slab was cut from the crystal at rev-vdW-DF2's lattice (a = 4.612, c = 6.600 Å), and is 6.8 Å thick, with its lowest 45% of atoms held and Si outermost. In rev-vdW-DF2 it had the lowest surface energy, by only 0.7%, of 24 endings of 6 low-index faces that aren't polar, each in its smallest cell, at chemical potentials midway between those of the film's equilibria with its two neighbouring solids. In rev-vdW-DF2's tests of this slab with Cl, CO and an adatom, a finer k-mesh than the energies' moved an energy of adsorption by up to 0.02 eV (1.5%), a wider cell (where the site was the same) by 0.02 eV (1.3%), and more held layers by 0.03 eV (2.0%), where the percentages are of those energies' mean size. The solid MoSi2 of a cycle's reactions is the usual form, against which this one's static energy is +0.028 eV an atom in rev-vdW-DF2. The film is taken to be this form of the crystal, though it may grow in another, or be amorphous.", "method": "Plane-wave PAW DFT in our DFT code. rev-vdW-DF2 made the structures and vibrations, from starts that learned potentials proposed, and r²SCAN+rVV10, optB88-vdW and RPBE are single points on those structures. optB88-vdW is close kin to rev-vdW-DF2, so their agreement shows little, and RPBE has no dispersion, so it binds large fragments too weakly. A star marks what is adsorbed. Each fragment is alone in its cell on a clean face, where a film that grows is crowded and rough. Energies are electronic, with no zero-point energy unless they say so. The slab is Mo18Si42, with its lowest 27 atoms held, in a cell of 1.07 nm² by 22.5 Å, with a dipole correction. Its k-mesh is 2×2 shifted for structures and 3×3 for energies, which are extrapolated from a Gaussian smearing of 0.2 eV. Each energy had a search for lower electronic states. rev-vdW-DF2's also tested for a magnet, and the other methods have spin only where it found one. Wavenumbers are with the slab held still, so by the reduced mass the stretch of a bond to one of its atoms is too low, by up to about half where that atom is much the lighter. Reactants and products are each at their lowest found, and apart, from runs that aren't among those timed here. Free molecules and solids were relaxed in rev-vdW-DF2 too, in cells and meshes of their own, and each method has one cutoff for them and the slab. Atoms count as bonded within 1.22 times the sum of their covalent radii plus 0.1 Å, and hollows of different stacking aren't told apart.", "search": "The learned potential PET-MAD began 18 scans and 40 guesses with the bonds half made, and refined the lowest, which it also tried at 24 other places. Another learned potential climbed from 32 copies of the lowest tops. DFT tried 4 of the lowest paths, and a lower one may exist. Moves between sites and conformers are taken to be faster than the step. One calculator jumped between all these structures, which is the likely cause of any warning on its trajectory's energy.", "known_errors": ["Against 15 barriers of small molecules on Ru, Rh, Ir and NiAl, derived from measurements (three are those of functionals that match molecular beams, one of them RPBE), the mean absolute error was 0.41 eV (46% of the mean size) in rev-vdW-DF2, 0.50 (55%) in r²SCAN+rVV10, 0.35 (39%) in optB88-vdW and 0.16 (18%) in RPBE. On average rev-vdW-DF2 put the 7 from the gas 0.56 eV (77%) too low, the 5 splittings on the surface 0.29 eV (31%) too low and the 3 recombinations 0.28 eV (22%) too high. In rev-vdW-DF2, 29 differences between them of over 0.2 eV (0.87 on average) were 58% off, and 86% had the right sign. So rev-vdW-DF2 missed our pass mark (0.2 eV and 25%, with differences under 50% off and 85% right in sign). RPBE met it. Trends between faces are barely tested. No measured case had a halogen, a precursor or a large ligand, or was on Mo or a silicide.", "A random 162 steps were searched again on PET-MAD alone, about three times as hard and from another seed. In rev-vdW-DF2 its top was over 0.1 eV lower (about 14% of a typical barrier) in 24, and that much higher in 11. Only 10 of the lower ones were converged saddles that lead to the products, and those were at most 0.5 eV lower.", "As a test of the program alone, VASP made r²SCAN+rVV10 single points on the same structures for 1099 steps of smaller fragments without spin. Its barriers differed from our DFT code's by a mean 0.004 eV (0.6% of their mean size), and by at most 0.03."], "outcome": "The top is a saddle that was converged on DFT's forces, with a negative curvature along its mode. DFT relaxations from its two sides gave the structures before and after it. Those could stop at 0.05 eV/Å, so either may be a shelf and no true minimum.", "top_above_the_reactants_eV": {"rev-vdW-DF2": 0.22, "r²SCAN+rVV10": 0.2, "optB88-vdW": 0.25, "RPBE": 0.36, "range": "0.16 eV, 62% of their mean size (0.05 eV without RPBE)"}, "top_above_the_free_molecule_eV": {"rev-vdW-DF2": -0.04, "r²SCAN+rVV10": -0.06, "optB88-vdW": -0.04, "RPBE": 0.38, "range": "0.44 eV, 338% of their mean size (0.02 eV without RPBE)", "signs": "differ, but only by RPBE's"}, "reaction_energy_eV": {"rev-vdW-DF2": -1.51, "r²SCAN+rVV10": -1.76, "optB88-vdW": -1.52, "RPBE": -1.17, "range": "0.59 eV, 40% of their mean size (0.25 eV without RPBE)", "signs": "agree"}, "rates": {"about": "By transition-state theory, at kT/h over the highest in free energy of the top and the two sides, with no tunnelling, diffusion or count of equivalent paths. Where two fragments meet, a constant is per site, and is to be multiplied by both coverages. The adsorbate's atoms vibrate harmonically on a rigid slab, with imaginary modes and those under 50 cm⁻¹ raised to that, which understates the entropy of what is loosely bound.", "°C": [200, 300, 400], "forward": {"rev-vdW-DF2_zero_point_change_to_the_top_eV": -0.08, "rev-vdW-DF2_prefactor_over_the_top_at_300_°C_per_s": "3.7e+11", "log10_rate_constant_per_s": {"rev-vdW-DF2": [10.1, 10.4, 10.5], "r²SCAN+rVV10": [10.3, 10.5, 10.6], "optB88-vdW": [9.7, 10.0, 10.2], "RPBE": [8.6, 9.1, 9.5], "range": [1.7, 1.4, 1.1], "range_without_RPBE": [0.6, 0.5, 0.4]}}, "backward": {"rev-vdW-DF2_zero_point_change_to_the_top_eV": -0.09, "rev-vdW-DF2_prefactor_over_the_top_at_300_°C_per_s": "2.4e+13", "log10_rate_constant_per_s": {"rev-vdW-DF2": [-4.1, -1.0, 1.2], "r²SCAN+rVV10": [-6.6, -3.0, -0.5], "optB88-vdW": [-4.6, -1.4, 0.9], "RPBE": [-2.0, 0.8, 2.7], "range": [4.6, 3.8, 3.2], "range_without_RPBE": [2.5, 2.0, 1.7]}}, "from_the_gas": {"about": "Of an ideal gas that is trapped at every collision, and then either leaves or takes this step, on 15 sites a nm².", "collisions_per_site_and_s_at_10_Pa": [13000.0, 12000.0, 11000.0], "log10_chance_per_collision": {"rev-vdW-DF2": [-1.4, -1.5, -1.6], "r²SCAN+rVV10": [-1.3, -1.4, -1.4], "optB88-vdW": [-1.5, -1.6, -1.6], "RPBE": [-5.9, -5.2, -4.7], "range": [4.6, 3.8, 3.3], "range_without_RPBE": [0.2, 0.2, 0.2]}}}, "in_rev-vdW-DF2": {"apart": {"HCl*": "no bond to the slab", "Cl*": "Cl to 1 Mo and 1 Si", "H*": "H to 1 Mo and 1 Si"}, "along_the_path": {"before": {"eV_against_the_top_on_the_structures_mesh": -0.21, "parting_Cl1–H2_Å": 1.31, "bonded": "no bond to the slab"}, "top": {"eV_against_the_top_on_the_structures_mesh": 0.0, "parting_Cl1–H2_Å": 1.5, "bonded": "Cl to 1 Si"}, "after": {"eV_against_the_top_on_the_structures_mesh": -1.44, "parting_Cl1–H2_Å": 3.15, "bonded": "Cl to 1 Si; H to 1 Mo and 1 Si"}}, "at_the_top": {"bonds_to_the_slab_Å": {"Cl1–Si(s)": [2.54]}, "own_bonds_Å": {"Cl1–H2": 1.5}, "bader_charge_e": -0.24, "bader_charges_e": {"Cl1": -0.41, "H2": 0.17}, "work_function_eV": {"clean": 5.07, "with_it": 5.09}, "largest_move_of_a_slab_atom_Å": 0.19, "wavenumbers_cm-1": "391i 54 122 387 525 883", "structure_Å": "Cl1 0.00 0.00 1.80; H2 -0.64 1.22 1.20; Si(s) -0.43 -0.79 -0.58"}}, "notes": ["No barrier was sought between the gas and its adsorbed state."], "run_times": ["a search for a fragment's poses with the learned potential PET-MAD (62 atoms): 155 s on 16 vCPUs (AMD EPYC).", "a search for a step's saddles with the learned potential PET-MAD (62 atoms): 927 s on 16 vCPUs (AMD EPYC).", "rev-vdW-DF2 search for a saddle and its ends in our DFT code, with the learned potential PET-MAD choosing the steps, 2 runs (62 atoms): 191 to 324 s each on 16 vCPUs (AMD EPYC).", "rev-vdW-DF2 relaxation of a slab in our DFT code (60 atoms): 35 s on 16 vCPUs (Intel Xeon).", "rev-vdW-DF2 single point on a slab in our DFT code, with a search for lower electronic states, 3 runs (60 to 62 atoms): 17 to 202 s each on 16 vCPUs (AMD EPYC).", "r²SCAN+rVV10 single point on a slab in our DFT code, with a search for lower electronic states, 2 runs (60 to 62 atoms): 61 to 68 s each on 16 vCPUs (AMD EPYC).", "optB88-vdW single point on a slab in our DFT code, with a search for lower electronic states, 2 runs (60 to 62 atoms): 46 to 101 s each on 16 vCPUs (Intel Xeon).", "RPBE single point on a slab in our DFT code, with a search for lower electronic states, 2 runs (60 to 62 atoms): 15 to 34 s each on 16 vCPUs (AMD EPYC, Intel Xeon).", "searches for saddles and their ends with a learned potential, and not DFT (62 atoms): 24 s on one shared H100.", "rev-vdW-DF2 force constants of an adsorbate by finite differences in our DFT code (62 atoms): 208 s on 16 vCPUs (Intel Xeon)."]}